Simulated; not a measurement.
{"formula": "HfInBi2", "space_group": "R-3m", "property": "plasma frequency and Fermi velocity", "method": {"name": "r²SCAN+rVV10", "program": "The DFT code and BoltzTraP2 26.3.1", "known_error": "In our tests on 28 metals, its plasma frequencies missed the measured ones by 13% in the median and were mostly too high, most of all in the magnets Fe and FeSn, at 1.7 and 2.6 times the measured."}, "notes": ["BoltzTraP2 interpolated the bands from 198 irreducible k-points. The sums over the Fermi surface are at 300 K, without spin–orbit coupling. The plasma frequency is Drude's, unscreened. All electrons are taken to have one mean free path λ, which isn't calculated. Correlations that make electrons heavier are left out."], "values": {"plasma_frequency_eV": 5.84, "rms_fermi_velocity_1e5_m_per_s": 10.4, "resistivity_times_mean_free_path_1e-16_ohm_m2": 15.3, "lowest_plasma_frequency_eV": 1.39, "highest_plasma_frequency_eV": 7.09, "resistivity_times_mean_free_path_along_best_axis_1e-16_ohm_m2": 10.4, "resistivity_times_mean_free_path_along_worst_axis_1e-16_ohm_m2": 251}, "structure": {"cell": {"a": 3.359, "c": 34.67}, "sites": [["Hf", "3a", 0, 0, 0], ["In", "3b", 0, 0, 0.5], ["Bi", "6c", 0, 0, 0.4033]], "relaxed_in": "r²SCAN+rVV10", "starting_structure": "a calculated one from the Alexandria database"}, "ground_state": {"method": "r²SCAN+rVV10", "program": "dft", "energy_above_hull_meV_per_atom": 145, "magnetic_order": "none"}, "notes_on_the_results": {"notes": ["The plasma frequency is 7.09 eV in the ab plane and 1.39 along c, with a root mean square of 5.84. On their own k-mesh, these sums have 0.34 states per eV and atom at the Fermi level.", "The resistivity times λ is 10.4 × 10⁻¹⁶ Ω m² in the ab plane and 251 along c, with a harmonic mean of 15.3."]}, "run_times": {"this_property": ["r²SCAN+rVV10 single point with band energies, 2 runs (4 atoms, 432 k-points): 10 s (bands at 72 k-points) and 11 s (bands at 198 k-points) on 4 vCPUs (Intel Xeon).", "r²SCAN+rVV10 single point with band energies (4 atoms, 432 k-points, bands at 320 k-points): 7 s on 16 vCPUs (AMD EPYC).", "BoltzTraP2, band interpolation and Boltzmann transport, 2 runs (4 atoms, 5 bands): 9 s (198 irreducible k-points) and 10 s (72 irreducible k-points) on 4 vCPUs (AMD EPYC).", "Together these used 4.5 vCPU-minutes."]}}